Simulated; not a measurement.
{"series": "Capture at the levels of Ga_Zn–v_In in crystalline InGaZnO₄, with Ga and Zn ordered in rows", "what_changes": "the charge", "about": "These values are gathered from the members' own records, and the series may have further members that aren't given here. A pair of members is compared in the methods that have both. The methods disagree on it if two put it in opposite orders, each by more than any stated margin, and it's otherwise too close to tell if one is within that margin. Signs are counted likewise. A percentage is null where the mean size is within the margin. Agreement between methods doesn't show that they're right.", "quantities": [{"quantity": "the level above the valence band, in eV", "methods_and_checks": ["DFT, in supercells of 120 to 224 sites, with the screened hybrid HSE06, r²SCAN with 1/ε∞ of exact exchange (DD-r²SCAN), the middle-range hybrid HISS and plain r²SCAN. Each has its own band edges and its own curves, along the line between the two charges' minima. A small v is a vacancy. HSE06's levels passed their lab check, missing 55 measured ones, mostly in Si, Ge and GaN, by 0.13 eV on average (10% of the gap), while HISS's and r²SCAN's failed it. HSE06's differences within a host missed by 0.14 eV, nearly their own mean size, its only three in oxides were about 0.4 eV too shallow, and no gate oxide or silicon nitride was checked."], "members": [{"member": "(+2/+1)", "note": "It lies on site 1 of In's 2 kinds (6 O at a mean 2.19 Å in the crystal). Its own record has further notes. It's outside the gap in r²SCAN. The search for starts, in HSE06 or r²SCAN, met a state well under its own lowest Ga_Zn–v_In(+2), at this charge or another, in which the host had rearranged further or another defect had formed. That state wasn't taken as a start.", "HSE06": 0.6, "DD-r²SCAN": 1.28, "HISS": 1.18, "r²SCAN": -0.13}, {"member": "(0/-1)", "note": "It lies on site 2 of In's 2 kinds (6 O at a mean 2.19 Å in the crystal). 0 is never the stable charge. Its own record has further notes.", "HSE06": 0.76, "DD-r²SCAN": 1.44, "HISS": 1.35}, {"member": "(-1/-2)", "note": "It lies on site 2 of In's 2 kinds (6 O at a mean 2.19 Å in the crystal).", "HSE06": 1.28, "DD-r²SCAN": 1.96, "HISS": 1.87, "r²SCAN": 0.45}], "agreement": {"margin": 0.03, "all methods": {"on_each_pair's_order": {"agree": 3, "disagree": 0}}, "DD-r²SCAN against HSE06": {"on_each_member's_sign": {"agree": 3, "disagree": 0}, "on_each_pair's_order": {"agree": 3, "disagree": 0}, "mean_difference": 0.68, "mean_absolute_difference_as_percent_of_the_mean_size": 77.3, "mean_absolute_difference_in_changes_between_members_as_percent_of_their_mean_size": 0.0}, "HISS against HSE06": {"on_each_member's_sign": {"agree": 3, "disagree": 0}, "on_each_pair's_order": {"agree": 3, "disagree": 0}, "mean_difference": 0.587, "mean_absolute_difference_as_percent_of_the_mean_size": 66.7, "mean_absolute_difference_in_changes_between_members_as_percent_of_their_mean_size": 1.5}, "r²SCAN against HSE06": {"on_each_pair's_order": {"disagree": 0}, "mean_difference": -0.78, "mean_absolute_difference_as_percent_of_the_mean_size": 83.0, "mean_absolute_difference_in_changes_between_members_as_percent_of_their_mean_size": 14.7}}}, {"quantity": "the mean of the two charges' relaxation energies, in eV", "methods_and_checks": ["DFT, in supercells of 120 to 224 sites, with the screened hybrid HSE06, r²SCAN with 1/ε∞ of exact exchange (DD-r²SCAN), the middle-range hybrid HISS and plain r²SCAN. Each has its own band edges and its own curves, along the line between the two charges' minima. A small v is a vacancy. These missed their lab check: 20 in HSE06, mostly in GaN, were too large by 0.17 eV on average (53% of their mean), as an offset and not a factor, though changes within a host were good to 28%."], "members": [{"member": "(+2/+1)", "note": "It lies on site 1 of In's 2 kinds (6 O at a mean 2.19 Å in the crystal). Its own record has further notes. HSE06's and r²SCAN's rest on an extended curve.", "HSE06": 1.1, "DD-r²SCAN": 1.22, "HISS": 1.31}, {"member": "(0/-1)", "note": "It lies on site 2 of In's 2 kinds (6 O at a mean 2.19 Å in the crystal). 0 is never the stable charge. Its own record has further notes. HSE06's rests on an extended curve.", "HSE06": 1.22, "DD-r²SCAN": 1.39, "HISS": 1.5}, {"member": "(-1/-2)", "note": "It lies on site 2 of In's 2 kinds (6 O at a mean 2.19 Å in the crystal). HSE06's and r²SCAN's rest on an extended curve.", "HSE06": 1.13, "DD-r²SCAN": 1.24, "HISS": 1.33, "r²SCAN": 0.5}]}, {"quantity": "the classical barrier to capturing an electron, in eV, where the level is in the gap and the curves give one under 2.5", "methods_and_checks": ["DFT, in supercells of 120 to 224 sites, with the screened hybrid HSE06, r²SCAN with 1/ε∞ of exact exchange (DD-r²SCAN), the middle-range hybrid HISS and plain r²SCAN. Each has its own band edges and its own curves, along the line between the two charges' minima. A small v is a vacancy. These missed their lab check: half of 16 in HSE06 were 0.12 to 2.3 eV where the measured activation energy is under 0.09, so a high one doesn't show that the real capture is slow."], "members": [{"member": "(+2/+1)", "note": "It lies on site 1 of In's 2 kinds (6 O at a mean 2.19 Å in the crystal). Its own record has further notes. HSE06's and DD-r²SCAN's rest on an extended curve."}, {"member": "(0/-1)", "note": "It lies on site 2 of In's 2 kinds (6 O at a mean 2.19 Å in the crystal). 0 is never the stable charge. Its own record has further notes. HSE06's, DD-r²SCAN's and HISS's rest on an extended curve."}, {"member": "(-1/-2)", "note": "It lies on site 2 of In's 2 kinds (6 O at a mean 2.19 Å in the crystal).", "HSE06": 0.05}]}, {"quantity": "the classical barrier to capturing a hole, in eV, where the level is in the gap and the curves give one under 2.5", "methods_and_checks": ["DFT, in supercells of 120 to 224 sites, with the screened hybrid HSE06, r²SCAN with 1/ε∞ of exact exchange (DD-r²SCAN), the middle-range hybrid HISS and plain r²SCAN. Each has its own band edges and its own curves, along the line between the two charges' minima. A small v is a vacancy. These missed their lab check: half of 16 in HSE06 were 0.12 to 2.3 eV where the measured activation energy is under 0.09, so a high one doesn't show that the real capture is slow."], "members": [{"member": "(+2/+1)", "note": "It lies on site 1 of In's 2 kinds (6 O at a mean 2.19 Å in the crystal). Its own record has further notes. HSE06's and DD-r²SCAN's rest on an extended curve.", "HSE06": 0.05, "DD-r²SCAN": 0.0, "HISS": 0.0}, {"member": "(0/-1)", "note": "It lies on site 2 of In's 2 kinds (6 O at a mean 2.19 Å in the crystal). 0 is never the stable charge. Its own record has further notes. HSE06's and DD-r²SCAN's rest on an extended curve.", "HSE06": 0.04, "DD-r²SCAN": 0.0, "HISS": 0.0}, {"member": "(-1/-2)", "note": "It lies on site 2 of In's 2 kinds (6 O at a mean 2.19 Å in the crystal). HSE06's, DD-r²SCAN's, HISS's and r²SCAN's rest on an extended curve.", "HSE06": 0.02, "HISS": 0.08, "r²SCAN": 0.0}]}]}